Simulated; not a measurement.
{"formula": "HfZrAl2", "space_group": "Amm2", "property": "relaxed structure and formation energy", "method": {"name": "r²SCAN", "program": "dft", "known_error": "On alloys and other crystals with few anions or none in our tests, it missed measured formation enthalpies by 0.05 eV per atom and volumes by 1.5% on average. Its competing phases and elements may have used any of our builds. Put on one zero, their energies agreed within 0.13 meV per atom in nine of ten, but about one magnetic run in fifty ended in another state."}, "notes": ["A learned potential took the relaxation's first steps, and DFT finished it. No distortion of lower symmetry was looked for, except any that an order of spins or orbitals brings, so the crystal may be unstable against one.", "The values with spin–orbit coupling rest on a further run, with no atom moved. All the others leave it out.", "The hull is built from a list of measured and predicted phases of these elements, in the same method. Most of those were relaxed by a learned potential and then loosely by DFT, which in a few left the potential's cell as it was.", "In our tests the cohesive energies of 22 transition metals missed by 0.4 eV per atom on average, and a compound carries its elements' errors in proportion.", "The states at the Fermi level are averaged over about 0.1 eV.", "A label such as Al1 counts that element's sites, in the structure's order.", "The formation energy is relative to hcp Hf, ω-Zr (lower in r²SCAN than its usual form) and fcc Al.", "Our list of phases has no other structure of this formula, so none was compared."], "structure": {"cell": {"a": 4.274, "b": 3.308, "c": 10.86}, "sites": [["Hf", "2a", 0, 0, 0], ["Zr", "2b", 0.5, 0, 0.3219], ["Al", "2a", 0, 0, 0.7311], ["Al", "2b", 0.5, 0, 0.5898]], "relaxed_in": "r²SCAN", "before_relaxation": {"source": "a calculated one from the Alexandria database", "space_group": "Amm2", "cell": {"a": 4.291, "b": 3.307, "c": 10.912}, "sites": [["Hf", "2a", 0, 0, 0], ["Zr", "2b", 0.5, 0, 0.3238], ["Al", "2a", 0, 0, 0.7326], ["Al", "2b", 0.5, 0, 0.5904]]}}, "values": {"formation_energy_eV_per_atom": -0.484, "energy_above_hull_meV_per_atom": 33, "cohesive_energy_eV_per_atom": 5.29, "band_gap_eV": 0.0, "states_at_fermi_level_per_eV_per_atom": 0.55, "unenhanced_sommerfeld_coefficient_mJ_per_K2_per_mol_of_atoms": 1.29, "density_g_per_cm3": 7.0, "volume_Å3_per_atom": 19.19, "magnetic_order": "none", "formation_energy_with_spin_orbit_eV_per_atom": -0.485, "band_gap_with_spin_orbit_eV": 0.0, "states_at_fermi_level_with_spin_orbit_per_eV_per_atom": 0.55, "dimensions_of_bonding": 3, "is_polar": true, "nearest_neighbours_Å": {"Al–Al": 2.63, "Hf–Al": 2.87, "Zr–Al": 2.88}, "neighbours": {"Hf": "7 Al (4 at 2.87, 1 at 2.92 and 2 at 3.01 Å), 2 Hf at 3.31 Å and 4 Zr at 3.32 Å", "Zr": "7 Al (4 at 2.88, 1 at 2.91 and 2 at 3.01 Å), 2 Zr at 3.31 Å and 4 Hf at 3.32 Å", "Al1": "4 Al (2 at 2.63 and 2 at 3.31 Å), 4 Zr at 2.88 Å and 3 Hf (1 at 2.92 and 2 at 3.01 Å)", "Al2": "4 Al (2 at 2.63 and 2 at 3.31 Å), 4 Hf at 2.87 Å and 3 Zr (1 at 2.91 and 2 at 3.01 Å)"}, "lowest_mixture_of_other_formulas": [{"formula": "Hf2Zr2Al3", "space_group": "P6/mmm", "share_of_atoms": 0.525, "formation_energy_eV_per_atom": -0.49, "structure_is_from": "OQMD"}, {"formula": "ZrAl2", "space_group": "P6_3/mmc", "share_of_atoms": 0.3, "formation_energy_eV_per_atom": -0.607, "structure_is_from": "the Materials Project"}, {"formula": "Hf4Al3", "space_group": "P6/mmm", "share_of_atoms": 0.175, "formation_energy_eV_per_atom": -0.446, "structure_is_from": "the Materials Project"}], "energy_above_that_mixture_meV_per_atom": 33}, "notes_on_the_results": {"notes": ["The relaxed crystal is itself among the listed phases, one from Alexandria.", "No lower state came from starting with parallel or opposed spins."]}, "run_times": {"relaxation_and_ground_state": ["The learned potential PET-MAD, first guess at the structure, which DFT may not use (4 atoms): 16 s on 4 vCPUs (AMD EPYC).", "r²SCAN single point, 9 runs: from 7 s (4 atoms, 384 k-points, light settings) to 26 s (8 atoms, 192 k-points, spin-polarised, light settings) on 4 vCPUs (AMD EPYC), summing to 2.2 min.", "r²SCAN relaxation (4 atoms, 480 k-points, 5 steps): 16 s on 4 vCPUs (AMD EPYC).", "r²SCAN relaxation (4 atoms, 3,000 k-points, 6 steps): 21 s on 16 vCPUs (AMD EPYC).", "r²SCAN single point with band energies (4 atoms, 576 k-points, bands at 428 k-points): 14 s on 4 vCPUs (AMD EPYC).", "r²SCAN single point with density of states (4 atoms, 1,944 k-points): 21 s on 4 vCPUs (AMD EPYC).", "r²SCAN+SOC single point with density of states (4 atoms, 1,944 k-points): 25 s on 16 vCPUs (AMD EPYC).", "Together these used 26 vCPU-minutes."]}}